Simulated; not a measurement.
{"formula": "CuC2N3", "space_group": "Cmcm", "property": "point defect", "of": {"defect": "N vacancy", "site": ["N", "4c", 0, 0.2846, 0.25]}, "method": {"name": "r²SCAN+rVV10 supercell at one k-point, searched from several starting structures in PBEsol, corrected for its size, and set against HSE06's band edges", "program": "VASP 6.6.1, with our DFT code for the band edges and the permittivity, and pydefect 0.10.1 for the correction", "known_error": "Seven anion vacancies' levels were 0.6 eV from measured ones on average; formation energies were 0.5 eV off for Schottky and Frenkel pairs, nearly all in halides, and a like calculation of neutral oxygen vacancies was 0.8 eV off."}, "notes": ["Charges from +3 to −1 were calculated, in a supercell of 108 atoms whose images lie 10.1 Å apart. There, at one mean-value k-point, away from Γ, VASP relaxed 14 defect structures with PBEsol, and then, with r²SCAN+rVV10, the best at each charge that the defect held. A relaxation stops, often at its first step in the second functional, once it is predicted to gain under 4 meV more in the first or 8 meV in the second, and that gain is counted. One that runs out of steps may have up to 50 meV left. The size correction (after Kumagai and Oba) uses a static permittivity of 4.1 to 8.4 by axis. Of two sites it is on the one that is lowest at a charge of +3, by 0.44 eV in PBEsol. Its other charges were started only there, and on another site its levels may differ.", "The remaining notes are on the crystal's structure and ground state.", "The gap in r²SCAN+rVV10 is typically 20 to 30% too narrow, by our tests."], "caution": "Some of these results are doubtful; see the notes after them.", "values": {"host_band_gap_eV": 3.4, "stable_charges": [1, 0, -1], "transition_levels": [{"charges": "+1/0", "above_valence_band_eV": 1.78, "below_conduction_band_eV": 1.62}, {"charges": "0/-1", "above_valence_band_eV": 2.48, "below_conduction_band_eV": 0.93}], "formation_energy_with_fermi_level_at_valence_band_top_eV": {"+1": 0.52, "0": 2.3, "-1": 4.78}, "formation_energy_with_fermi_level_in_mid_gap_eV": 2.22, "growth_for_these_energies": {"chemical_potentials_from_elements_at_0_K_eV": {"N": 0.0}, "in_equilibrium_with": ["the phases into which the crystal would decompose, in its place"]}, "unpaired_electrons": {"+1": 0, "0": 1, "-1": 0}, "capture_of_a_carrier": {"charge_before": 0, "captures": "hole", "zero_phonon_line_eV": 1.78, "relaxation_energy_eV": 0.33, "mean_phonon_energy_meV": 150, "huang_rhys_factor": null, "classical_barrier_to_nonradiative_capture_eV": 1.57, "emission_peak_if_radiative_eV": 1.45, "emission_width_at_300_K_eV": 0.53}}, "structure": {"cell": {"a": 3.37, "b": 5.791, "c": 15.611}, "sites": [["Cu", "4a", 0, 0, 0], ["C", "8f", 0, 0.1842, 0.1767], ["N", "4c", 0, 0.2846, 0.25], ["N", "8f", 0, 0.1197, 0.1059]], "relaxed_in": "r²SCAN+rVV10", "starting_structure": "a calculated one from the Materials Cloud three-dimensional crystals database, as copied in the data set Massive Atomic Diversity"}, "ground_state": {"method": "r²SCAN+rVV10", "program": "our DFT code", "energy_above_hull_meV_per_atom": 346, "magnetic_order": "none"}, "notes_on_the_results": {"notes": ["Aligned by the mean electrostatic potential, HSE06's valence-band top lies 0.74 eV below r²SCAN+rVV10's, and its conduction-band bottom 0.36 eV above r²SCAN+rVV10's, whose gap is 2.30 eV with the supercell's settings. Unless it is said below, a deep level stays put while those edges move, so its depth changes by that edge's shift.", "At a charge of +1, its 2 nearest C (at first 1.28 Å away) move by under 0.05 Å on average. At a charge of 0, with one unpaired electron and 60% of the atoms' spin on two N, its 2 nearest C (at first 1.28 Å away) move about 0.15 Å inwards. At a charge of −1, its 2 nearest C (at first 1.28 Å away) move about 0.25 Å outwards.", "By these energies the crystal can't form from N₂ at 1000 K and 1 bar (−1.03 eV for N), so, of the growths that its competing phases allow, the one that needs the least of that gas is taken, whether or not it is the best. These energies put the crystal 322 meV per atom above its competing phases of other formulas, so it is taken as level with them, which narrows the chemical potentials' range or fixes them.", "At a charge of 0 the defect can capture a hole from the valence-band top, which frees 1.78 eV. The atoms then move, by 3.8 amu^½ Å in mass-weighted distance, and give 0.33 eV to phonons, so the emission peaks at 1.45 eV. Of that relaxation, 0.08 eV is the correction for the cell's size, mostly for the ions' polarisation beyond it. The motion and its forces are only those within the cell. By the forces that set off that motion, the phonons' mean energy is 150 meV, and so the Huang–Rhys factor is 2.2. That makes the band 0.53 eV wide at half its height in the cold, and 0.53 eV at 300 K. The two states' parabolas cross 1.6 eV up, which is the classical barrier to capture without light. Any error in HSE06's gap passes into these energies. Stiff modes rule the phonons' mean energy, and far softer ones the atoms' motion, so that Huang–Rhys factor can't be trusted. In our tests in GaN, this method's emission peaks were 0.15 to 0.9 eV too low.", "No growth is in equilibrium with so unstable a crystal. Its own atoms' chemical potentials are on average 0.32 eV higher than those that are used, and one element's may be many times that, which would shift the formation energies, but not the levels.", "HSE06 often makes so wide a gap too narrow, by a few tenths of an eV or, in the widest, by over 2 eV, so levels may lie further from one edge or both than is given, and one just inside the true gap may be missed. The edges' error also passes into the formation energies of charged states, and of those with a shallow or localised carrier."]}, "run_times": {"this_property": ["Our DFT code, r²SCAN single point, 2 runs (12 atoms): 7 s (288 k-points) and 9 s (60 k-points) on 4 vCPUs.", "Our DFT code, r²SCAN single point with band energies, 3 runs (12 atoms): from 5 s (60 k-points, bands at 12 k-points) to 13 s (60 k-points, bands at 106 k-points) on 4 vCPUs (Intel Xeon 6975P-C), summing to 28 s.", "Our DFT code, HSE06 single point with band energies (12 atoms, 60 k-points, bands at 2 k-points): 10 min on 16 vCPUs (AMD EPYC).", "Our DFT code, r²SCAN DFPT Γ-point phonons, permittivity and Born charges with their ground state (12 atoms, 128 k-points, further k-points of its own for the field's response): 2.3 min on 4 vCPUs (Intel Xeon Platinum 8488C).", "pydefect, finite-size charge corrections, 16 runs: 2 to 4 s each on 4 vCPUs, summing to 44 s.", "Its runs, timed or not, include those on the perfect crystal, and any on an element, but not those behind its hull of competing phases."]}}